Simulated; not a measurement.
{"formula": "K6Be4O(CO3)6", "space_group": "R-3", "property": "spin–orbit splittings at the band edges", "method": {"name": "r²SCAN with spin–orbit coupling", "program": "dft", "known_error": "In our tests on 11 semiconductors with no atom heavier than tellurium, r²SCAN's split-off energies were typically 5% under the measured ones (in Carrier and Wei, arXiv:cond-mat/0403409), while its gaps are usually too narrow, and its spin splittings have had only one test against measurement (Sakano et al., arXiv:1205.3005)."}, "notes": ["The bands, and so the gap, were made self-consistent with spin–orbit coupling, with no atom moved.", "The crystal has an inversion, which with time reversal keeps every level twofold, so no band's spins are split.", "Coordinates of k are in the reciprocal axes of the conventional cell.", "The remaining notes are on the crystal's structure and ground state.", "The gap in r²SCAN is typically 20 to 30% too narrow, by our tests."], "structure": {"cell": {"a": 14.208, "c": 16.963}, "sites": [["K", "18f", 0.0302, 0.4563, 0.1074], ["K", "18f", 0.0468, 0.4483, 0.6286], ["Be", "6c", 0, 0, 0.1561], ["Be", "18f", 0.0316, 0.1209, 0.2859], ["C", "18f", 0.0191, 0.8289, 0.8509], ["C", "18f", 0.0512, 0.2018, 0.6368], ["O", "6c", 0, 0, 0.2547], ["O", "18f", 0.0281, 0.1994, 0.2177], ["O", "18f", 0.0372, 0.7643, 0.8901], ["O", "18f", 0.0395, 0.8477, 0.3241], ["O", "18f", 0.0482, 0.9253, 0.8778], ["O", "18f", 0.0471, 0.8804, 0.6435], ["O", "18f", 0.0509, 0.4579, 0.2609]], "relaxed_in": "r²SCAN", "starting_structure": "a measured one from the Crystallography Open Database"}, "values": {"r²SCAN_gap_without_the_coupling_eV": 5.51, "r²SCAN_gap_with_the_coupling_eV": 5.51, "valence_top_at": "zone-boundary point k = (0.5, 0, 0.5)", "conduction_bottom_at": "Γ", "valence_spin_splitting_meV": 0, "valence_spin_splitting_coefficient_α_eV_Å": 0, "conduction_spin_splitting_meV": 0, "conduction_spin_splitting_coefficient_α_eV_Å": 0}, "ground_state": {"method": "r²SCAN", "program": "dft", "energy_above_hull_meV_per_atom": 0, "magnetic_order": "none"}, "notes_on_the_results": {"notes": ["Without the coupling, neither edge is a threefold level that lies clear of the other bands, so no split-off energy is given."]}, "run_times": {"this_property": ["r²SCAN+SOC single point with band energies (70 atoms, 3×3×3 k-mesh, with a search for the band edges over many further k-points): 48 s on 16 vCPUs (AMD EPYC)."]}}